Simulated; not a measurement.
{"formula": "Lu2TlC", "space_group": "P6_3/mmc", "property": "optical response and colour of a metal", "method": {"name": "r²SCAN", "program": "dft", "known_error": "In our tests on 21 metals, its reflectance near 633 nm missed the measured one by 4 percentage points in the median, but by 19 to 28 in copper, TiN and AuAl₂, and in an earlier test by 38 in VN."}, "notes": ["The spectrum is that of independent particles, without local fields or spin–orbit coupling. The free electrons' damping isn't calculated, but taken as 0.1 eV. The transitions between bands are smeared by 0.1 eV, and their lifetimes, which would smooth peaks and dips, are left out.", "A reflectance is a flat surface's at normal incidence, and the colour is that of its mirror reflection in daylight. They and ε are means over polarisations. The film is free-standing and has that mean ε, and the sunlight is AM1.5G. The sphere is far smaller than the wavelength, and a value for a range is a mean over photon energy.", "The lowest plasmon is taken as the first energy at which ε₁ rises through zero with an ε₂ under 2, or under 5 if that zero is sharp. The strongest peak of energy loss can lie far higher."], "values": {"unscreened_plasma_energy_of_free_electrons_eV": 3.49, "least_unscreened_plasma_energy_over_polarisations_eV": 0.65, "polarisation_of_plasmon_and_onset": "across c", "lowest_plasmon_eV": 7.48, "interband_onset_eV": null, "reflectance_percent": {"450 nm": 41, "550 nm": 50, "633 nm": 55, "650 nm": 55}, "permittivity_at_633_nm": {"ε1": -1.1, "ε2": 12}, "interband_ε2": {"0.5 eV": 18, "0.75 eV": 19, "1 eV": 20, "1.25 eV": 17, "1.5 eV": 18, "2 eV": 11, "3 eV": 7.6, "5 eV": 7.4}, "plasmonic_quality_−ε1/ε2_at_633_nm": 0.09, "colour_CIELAB": {"L*": 76, "a*": 1, "b*": 11, "C*": 11}, "sunlight_absorbed_by_an_opaque_piece_percent": 49, "daylight_through_a_10_nm_film_percent": 40, "width_of_hyperbolic_range_eV": 0.36, "absorption_of_a_small_sphere_in_water_um2_per_um3": {"400 to 700 nm": 24, "700 to 1350 nm": 5.8}, "mean_interband_ε2_from_800_to_2500_nm": 18}, "structure": {"cell": {"a": 3.511, "c": 15.735}, "sites": [["Lu", "4f", "1/3", "2/3", 0.5824], ["Tl", "2c", "1/3", "2/3", 0.25], ["C", "2a", 0, 0, 0]], "relaxed_in": "r²SCAN", "starting_structure": "a calculated one, made by putting other elements into a structure from the Materials Project or the Crystallography Open Database and relaxing it with the learned potential PET-OMat"}, "ground_state": {"method": "r²SCAN", "program": "dft", "energy_above_hull_meV_per_atom": 0, "magnetic_order": "none"}, "notes_on_the_results": {"notes": ["The free electrons' plasma energy is 3.49 eV (4.3 across c and 0.6 along c). The plasmon is given for light polarised across c, where the crystal conducts best. That polarisation's ε₁ first rises through zero at 1.30 eV, but with an ε₂ of 21 that is too damped to count as a plasmon. The lowest zero that is sharp, or has little loss, is the plasmon at 7.48 eV. By axis, the lowest plasmons are: 7.48 eV (a zero at 1.30 eV is too damped) across c and none under 8 eV along c.", "Up to 8 eV, the mean ε₂ of the transitions between bands has local peaks of 11 at 4.3 eV and 5.3 at 7.3 eV. For light polarised across c, the ε₂ of the transitions between bands is already over 1 at 0.3 eV, the lowest energy that is looked at, so no onset is given. A clear window, in which it stays under 1 just above the plasmon, is looked for only where the plasmon lies under 5 eV.", "At 633 nm, by axis, ε is −8.3 + 13i across c and 13 + 11i along c. Depending on the polarisation, it reflects 63% across c and 40% along c, a contrast of 23 points.", "Between 0.5 and 5 eV, a small sphere of it in water absorbs with its most prominent peak at 3.16 eV, where its cross-section for each volume is 37 μm² per μm³ and ε is 0.15 + 5.4i for the polarisation that absorbs most. By 5 eV that cross-section has risen further, to 54. The sphere's plasmon needs ε₁ near −3.5 and a small ε₂.", "From 0.3 eV, the lowest energy that is looked at, to 0.66 eV the crystal is hyperbolic: ε₁ is negative for one polarisation and positive for another, and in both larger in size than ε₂. The loss matters least at 0.44 eV, where ε is −81 + 47i across c and 24 + 9.2i along c. Its upper end is set by the negative ε₁, and just beyond it ε is −25 + 25i across c.", "The remaining notes are on the crystal's structure and ground state.", "Spin–orbit coupling takes the ground state's density of states at the Fermi level from 0.38 to 0.18 per eV per atom."]}, "run_times": {"this_property": ["r²SCAN single point with independent-particle optics (8 atoms, 432 k-points, 139 bands, k·p interpolation between the k-points): 2.3 min on 4 vCPUs (Intel Xeon)."]}}